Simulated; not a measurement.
{"fragment": "cyclo[CH2CH2CH2CH2CHCH]", "formula": "C6H10", "face": "Al₃Ti(110)", "about": "Part of a network of reactions for the thermal atomic layer deposition of Al3Ti on itself. The slab was cut from the crystal at rev-vdW-DF2's lattice (a = 3.833, c = 8.610 Å), and is 8.1 Å thick, with its lowest 57% of atoms held and Al outermost. In rev-vdW-DF2 it had the lowest surface energy of 23 endings of 9 low-index faces that aren't polar, each in its smallest cell, at chemical potentials midway between those of the film's equilibria with its two neighbouring solids. In rev-vdW-DF2's tests of this slab with Cl, CO and an adatom, a finer k-mesh than the energies' moved an energy of adsorption by up to 0.03 eV (1.9%), a wider cell (where the site was the same) by 0.007 eV (0.5%), and more held layers by 0.07 eV (4.5%), where the percentages are of those energies' mean size.", "method": "Plane-wave PAW DFT. rev-vdW-DF2 made the structures and vibrations, from starts that learned potentials proposed, and r²SCAN+rVV10, optB88-vdW and RPBE are single points on those structures. optB88-vdW is close kin to rev-vdW-DF2, so their agreement shows little, and RPBE has no dispersion, so it binds large fragments too weakly. A star marks what is adsorbed. Each fragment is alone in its cell on a clean face, where a film that grows is crowded and rough. Energies are electronic, with no zero-point energy unless they say so. The slab is Al66Ti18, with its lowest 48 atoms held, in a cell of 1.40 nm² by 27.5 Å, with a dipole correction. Its k-mesh is 2×2 shifted for structures and 3×3 shifted for energies, which are extrapolated from a Gaussian smearing of 0.2 eV. Each energy had a search for lower electronic states. rev-vdW-DF2's also tested for a magnet, and the other methods have spin only where it found one. Free molecules and solids were relaxed in rev-vdW-DF2 too, in cells and meshes of their own, and each method has one cutoff for them and the slab. Atoms count as bonded within 1.22 times the sum of their covalent radii plus 0.1 Å, and hollows of different stacking aren't told apart. Wavenumbers are with the slab held still, so by the reduced mass the stretch of a bond to one of its atoms is too low, by up to about half where that atom is much the lighter.", "search": "The learned potential PET-MAD relaxed 112 starts, which were made by docking it at random sites. It then tried 96 changes to the lowest. Another learned potential relaxed 144 more starts. DFT relaxed 5 of the proposed structures.", "known_errors": ["Against 9 binding energies of H, O and small molecules on Ru, Rh and Ir, derived from measurements, the mean absolute error was 0.33 eV (29% of the mean size) in rev-vdW-DF2, 0.49 (43%) in r²SCAN+rVV10, 0.33 (29%) in optB88-vdW and 0.29 (25%) in RPBE. In rev-vdW-DF2, all of them were too strong. RPBE's error is mostly that of NH₃ and two alkanes, which it binds too weakly or not at all. In rev-vdW-DF2, 7 differences between them of over 0.2 eV (0.61 on average) were 25% off, and 100% had the right sign. So rev-vdW-DF2 missed our pass mark (0.2 eV and 25%, with differences under 50% off and 85% right in sign). Trends between faces are barely tested. No measured case had a halogen, a precursor or a large ligand, or was on Mo or a compound.", "A random 75 early fragments were searched again, about three times as hard and from another seed. In rev-vdW-DF2 that found a state over 0.1 eV lower (3% of a mean formation energy) in 6 of them, by at most 0.8 eV. The larger ones among them had had about 50 to 65 starts on PET-MAD, where later ones have 112."], "adsorption_energy_eV": {"reaction": "cyclo[CH2CH2CH2CH2CHCH](g) → cyclo[CH2CH2CH2CH2CHCH]*", "rev-vdW-DF2": -0.58, "r²SCAN+rVV10": -0.59, "optB88-vdW": -0.65, "RPBE": 0.16, "range": "0.81 eV, 164% of their mean size (0.07 eV without RPBE)", "signs": "differ, but only by RPBE's"}, "formation_energy_eV": {"reaction": "6 CH4(g) → cyclo[CH2CH2CH2CH2CHCH]* + 7 H2(g)", "rev-vdW-DF2": 4.64, "r²SCAN+rVV10": 5.32, "optB88-vdW": 4.57, "RPBE": 6.18, "range": "1.61 eV, 31% of their mean size (0.75 eV without RPBE)", "signs": "agree"}, "desorption": {"about": "Whole, by detailed balance with an ideal gas, assuming that every collision sticks with no barrier, on 15 sites a nm². It may react sooner. The adsorbate's atoms vibrate harmonically on a rigid slab, with imaginary modes and those under 50 cm⁻¹ raised to that, which understates the entropy of what is loosely bound.", "°C": [200, 300, 400], "rev-vdW-DF2_zero_point_change_on_adsorbing_eV": 0.0, "free_energy_of_adsorption_at_10_Pa_eV": {"rev-vdW-DF2": [0.61, 0.85, 1.08], "r²SCAN+rVV10": [0.6, 0.84, 1.07], "optB88-vdW": [0.55, 0.78, 1.02]}, "log10_rate_constant_per_s": {"rev-vdW-DF2": [10.4, 11.3, 12.0], "r²SCAN+rVV10": [10.3, 11.3, 11.9], "optB88-vdW": [9.8, 10.8, 11.5], "range": [0.6, 0.5, 0.5]}, "unbound_at_this_structure_or_too_weakly_bound_for_a_rate_in": ["RPBE"]}, "in_rev-vdW-DF2": {"bonded": "no bond to the slab", "bonds_to_the_slab_Å": "none, and the nearest contact is 2.59 Å", "own_bonds_Å": {"C1–C3": 1.35, "C3–C5": 1.5, "C5–C8": 1.53, "C8–C11": 1.53, "C1–C14": 1.5, "C11–C14": 1.53}, "bader_charge_e": -0.07, "bader_charges_e": {"C1": -0.12, "C3": -0.11, "C5": 0.03, "C8": 0.05, "C11": 0.04, "C14": 0.04}, "work_function_eV": {"clean": 4.3, "with_it": 3.81}, "largest_move_of_a_slab_atom_Å": 0.07, "wavenumbers_cm-1": "37 41 53 65 95 105 205 269 366 440 489 640 715 785 812 865 892 894 953 983 1028 1049 1055 1114 1128 1204 1222 1247 1308 1312 1320 1337 1379 1402 1408 1423 1441 1603 2841 2859 2897 2916 2923 2953 2969 2976 3016 3046", "poses_and_their_eV_above_it_on_the_structures_mesh": [["no bond to the slab", 0.0], ["no bond to the slab", 0.02], ["C to 1 Al (×2)", 0.07], ["C to 1 Al (×2)", 0.08]], "structure_Å": "C1 0.00 0.00 2.79; H2 -0.95 -0.49 2.53; C3 0.08 1.35 2.76; H4 -0.80 1.94 2.46; C5 1.30 2.10 3.21; H6 1.85 2.47 2.32; H7 0.98 3.02 3.74; C8 2.21 1.24 4.08; H9 3.18 1.75 4.23; H10 1.76 1.12 5.08; C11 2.43 -0.13 3.46; H12 2.93 0.00 2.47; H13 3.13 -0.74 4.06; C14 1.12 -0.89 3.25; H15 1.26 -1.71 2.52; H16 0.80 -1.38 4.19"}, "run_times": ["a search for a fragment's poses with the learned potential PET-MAD (100 atoms): 524 s on 16 vCPUs (AMD EPYC).", "relaxations with a learned potential, and not DFT (100 atoms): 22 s on one shared H100.", "rev-vdW-DF2 relaxation of a slab, 6 runs (84 to 100 atoms): 22 to 247 s each on 16 vCPUs (AMD EPYC).", "rev-vdW-DF2 single point on a slab, with a search for lower electronic states, 3 runs (84 to 100 atoms): 15 to 466 s each on 16 vCPUs (AMD EPYC, Intel Xeon).", "r²SCAN+rVV10 single point on a slab, with a search for lower electronic states, 2 runs (84 to 100 atoms): 85 to 250 s each on 16 vCPUs (AMD EPYC, Intel Xeon).", "optB88-vdW single point on a slab, with a search for lower electronic states, 2 runs (84 to 100 atoms): 29 to 330 s each on 16 vCPUs (AMD EPYC, Intel Xeon).", "RPBE single point on a slab, with a search for lower electronic states, 2 runs (84 to 100 atoms): 21 to 55 s each on 16 vCPUs (AMD EPYC).", "rev-vdW-DF2 force constants of an adsorbate by finite differences in the DFT code, 3 runs (100 atoms): 333 to 1,063 s each on 16 vCPUs (AMD EPYC, Intel Xeon)."]}